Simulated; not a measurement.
{"formula": "Na2MnRh2Se6", "space_group": "C2/m", "property": "orbital make-up of the electronic states", "method": {"name": "r²SCAN, with Löwdin's projections of the states", "program": "our DFT code", "known_error": "In our tests on 61 crystals, our DFT code and VASP agreed within 0.05 eV on a centre and 1 point on a share nine times in ten, but another choice of orbitals often changes a share by 10 to 60% of itself, and typically moves a centre by 0.1 eV, or by 0.3 for an early metal's d and 0.7 for a metal's p."}, "notes": ["Our DFT code projects the states on free atoms' orbitals, made orthogonal by Löwdin's method, and our own script averages over energy, so counts and shares are approximate.", "A shell's centre is the mean energy of the middle 80% of its filled states, over all its element's atoms, and its marks are the means around their 10% and 90% points. Its count includes its share of the bonds, so a formally empty shell has one too.", "Energies are from the valence-band top, and states are counted down to −12 eV, or −17 for Se 4p. A shell may have gaps between its marks, so its centre is a mean and needn't be a level. Weight in a distant band can pull a mark far out, and the centre too.", "The shares of the highest filled and the lowest empty state are means over any states that are degenerate with them. Those within 0.3 eV can differ, since a flatter band nearby can outweigh that state.", "The rest of the states lies in shells that aren't named, such as most elements' outer s, or in no orbital, as between the atoms. Most metals' empty p shells aren't projected on, so their neighbours' counts and shares take in part of that weight.", "These states are calculated without spin–orbit coupling, which would split Se 4p.", "The remaining notes are on the crystal's structure and ground state.", "r²SCAN can choose the wrong magnetic order, or give one to a crystal that really has none."], "caution": "The crystal's structure or ground state is in some doubt; see the notes after the results.", "structure": {"cell": {"a": 6.398, "b": 11.099, "c": 7.16, "beta": 107.42}, "sites": [["Na", "4g", 0, 0.1656, 0], ["Mn", "2c", 0, 0, 0.5], ["Rh", "4h", 0, 0.3322, 0.5], ["Se", "4i", 0.2675, 0, 0.3066], ["Se", "8j", 0.231, 0.1667, 0.692]], "relaxed_in": "r²SCAN", "starting_structure": "a calculated one from the Alexandria database"}, "values": {"filled_shells": {"Mn 3d": {"electrons_per_atom": 5.3, "centre_eV": -3.33, "lower_mark_eV": -4.7, "upper_mark_eV": -1.7}, "Rh 4d": {"electrons_per_atom": 7.9, "centre_eV": -2.23, "lower_mark_eV": -4.5, "upper_mark_eV": -0.5}, "Se 4p": {"electrons_per_atom": 4.6, "centre_eV": -2.91, "lower_mark_eV": -4.9, "upper_mark_eV": -0.6}}, "shares_within_0.3_eV_of_the_valence_band_top_percent": {"Se 4p": 68, "Rh 4d": 29, "Mn 3d": 1, "the rest": 2}, "shares_within_0.3_eV_of_the_conduction_band_bottom_percent": {"Se 4p": 56, "Mn 3d": 25, "Rh 4d": 10, "the rest": 9}, "shares_of_the_highest_filled_state_percent": {"Se 4p": 61, "Rh 4d": 37, "the rest": 2}, "shares_of_the_lowest_empty_state_percent": {"Se 4p": 47, "Mn 3d": 25, "Rh 4d": 14, "the rest": 14}}, "ground_state": {"method": "r²SCAN", "program": "our DFT code", "energy_above_hull_meV_per_atom": 23, "magnetic_order": "antiferromagnetic"}, "notes_on_the_results": {"notes": ["The remaining notes are on the crystal's structure and ground state.", "Without a U, the gap in r²SCAN of a compound with moments on an open d shell can be several times too narrow."]}, "run_times": {"this_property": ["Our DFT code, r²SCAN single point with density of states (22 atoms, 75 k-points, 432-point k-mesh for the density of states, spin-polarised): 20 min on 16 vCPUs (Intel Xeon)."]}}